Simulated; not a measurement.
{"formula": "KCuSe", "space_group": "P6_3/mmc", "property": "elastic stiffness", "method": {"name": "r²SCAN, from the stresses under strains of about 1% with the atoms relaxed, at 0 K", "program": "dft", "known_error": "In our tests of r²SCAN on semiconductors and insulators without moments, the bulk modulus was typically 6% from the measured one (167 crystals), and the shear modulus 4%, mostly too high (57)."}, "notes": ["The constants are the independent ones, in Voigt's notation, with x along a and y in the plane of a and b.", "The first three moduli are a polycrystal's, as Hill's means of Reuss's and Voigt's bounds, and they give the sound speeds and the Debye temperature. The hydrostatic bulk modulus is a single crystal's, in the limit of zero pressure. The minimum conductivity is Cahill's estimate of what vibrations alone would carry in the same solid fully disordered, at high temperature, and isn't the crystal's.", "An elastically stable crystal can still have unstable vibrations.", "The remaining notes are on the crystal's structure and ground state.", "A real form can lie above another if it is made at high pressure or temperature. DFT can also misrank two forms, as r²SCAN puts rutile above anatase, and hcp Co above bcc.", "r²SCAN puts Cu's and Ag's filled d levels too high, so such a compound's gap is typically 0.6 to 1.1 eV too narrow, and can close."], "structure": {"cell": {"a": 4.157, "c": 9.654}, "sites": [["K", "2a", 0, 0, 0], ["Cu", "2c", "1/3", "2/3", 0.25], ["Se", "2d", "1/3", "2/3", 0.75]], "relaxed_in": "r²SCAN", "starting_structure": "a measured one from the Crystallography Open Database"}, "values": {"bulk_modulus_GPa": 40.1, "shear_modulus_GPa": 25.4, "young_modulus_GPa": 62.8, "poisson_ratio": 0.24, "elastically_stable": true, "elastic_constants_GPa": {"C11": 106, "C12": 37.8, "C13": 15.0, "C33": 48.8, "C44": 18.0}, "density_g_per_cm3": 4.18, "hydrostatic_bulk_modulus_GPa": 36.2, "bulk_modulus_bounds_GPa": [36.2, 44.0], "shear_modulus_bounds_GPa": [23.9, 26.9], "universal_anisotropy_index": 0.85, "bulk_over_shear_modulus": 1.58, "young_moduli_along_x_y_z_GPa": [90.4, 90.4, 45.7], "linear_compressibilities_along_x_y_z_per_TPa": [5.15, 5.15, 17.3], "longitudinal_sound_speed_km_per_s": 4.21, "transverse_sound_speed_km_per_s": 2.46, "mean_sound_speed_km_per_s": 2.73, "debye_temperature_K": 282, "minimum_lattice_thermal_conductivity_W_per_m_K": 0.61}, "ground_state": {"method": "r²SCAN", "program": "dft", "energy_above_hull_meV_per_atom": 13, "magnetic_order": "none"}, "notes_on_the_results": {"notes": ["The remaining notes are on the crystal's structure and ground state.", "Another structure of this formula, one from Alexandria in space group Cmcm, lies 8 meV per atom below the crystal."]}, "run_times": {"this_property": ["r²SCAN relaxation in a fixed cell for the elastic constants, 2 runs (6 atoms, 500 k-points, 1 step): 15 to 29 s each on 4 vCPUs.", "r²SCAN relaxation in a fixed cell for the elastic constants, 2 runs (6 atoms, 500 k-points, 3 steps): 16 to 17 s each on 16 vCPUs (AMD EPYC).", "Together these used 12 vCPU-minutes."]}}